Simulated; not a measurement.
{"formula": "MgZnSeS", "space_group": "R3m", "property": "dielectric response", "method": {"name": "r²SCAN perturbation theory, at 0 K", "program": "dft", "known_error": "In our tests against measurements, in r²SCAN, electronic permittivities of main-group and closed-shell compounds were typically 4% too high (65 crystals), and static ones under 20 were 4% off (85, mostly measured at room temperature)."}, "notes": ["The indices and the reflectance, at normal incidence, hold well below the gap and above the vibrations, and the polarisability is by Clausius and Mossotti's relation. A single permittivity is a mean over directions, and the single index and the reflectance follow from the mean electronic permittivity. The principal indices are listed lowest first, and the birefringence is their spread.", "Tensors have x along a and y in the plane of a and b, and a Born tensor is that of the atom at its site's listed position, with a row for each direction of the field.", "The listed frequencies are harmonic, at Γ and transverse, with each degenerate set given once. Stability away from Γ wasn't calculated.", "The static permittivity is for a cell that keeps its shape, so it leaves out any part from a piezoelectric strain.", "The remaining notes are on the crystal's structure and ground state.", "The gap in r²SCAN is typically 20 to 30% too narrow, by our tests."], "values": {"static_permittivity": 7.79, "electronic_permittivity": 4.94, "ionic_permittivity": 2.85, "refractive_index": 2.22, "principal_refractive_indices": [2.175, 2.245, 2.245], "birefringence": 0.07, "reflectance_below_the_gap": 0.144, "electronic_polarisability_Å3_per_formula_unit": 12.3, "static_permittivity_tensor": [[7.89, 0, 0], [0, 7.89, 0], [0, 0, 7.59]], "electronic_permittivity_tensor": [[5.04, 0, 0], [0, 5.04, 0], [0, 0, 4.73]], "born_charges_e": [{"site": "Mg", "mean": 1.96, "tensor": [[1.86, 0, 0], [0, 1.86, 0], [0, 0, 2.16]]}, {"site": "Zn", "mean": 1.98, "tensor": [[2.1, 0, 0], [0, 2.1, 0], [0, 0, 1.74]]}, {"site": "Se", "mean": -1.97, "tensor": [[-2.11, 0, 0], [0, -2.11, 0], [0, 0, -1.69]]}, {"site": "S", "mean": -1.97, "tensor": [[-1.86, 0, 0], [0, -1.86, 0], [0, 0, -2.2]]}], "infrared_active_frequencies_cm-1": [73, 188, 197, 280, 300, 346], "permittivity_that_each_adds": [0.0, 0.17, 1.14, 0.0, 0.78, 0.75], "other_optical_frequencies_cm-1": [], "highest_polar_longitudinal_frequency_cm-1": 387}, "structure": {"cell": {"a": 4.011, "c": 19.619}, "sites": [["Mg", "3a", 0, 0, 0], ["Zn", "3a", 0, 0, 0.4923], ["Se", "3a", 0, 0, 0.8683], ["S", "3a", 0, 0, 0.3731]], "relaxed_in": "r²SCAN", "starting_structure": "a calculated one from the Alexandria database"}, "ground_state": {"method": "r²SCAN", "program": "dft", "energy_above_hull_meV_per_atom": 26, "magnetic_order": "none"}, "notes_on_the_results": {"notes": ["Of the 2.85 that the ions add to the mean permittivity, 1.14 comes from the vibration at 197 cm⁻¹ (kinetic energy 52% Zn and 48% Se), 0.78 from that at 300 cm⁻¹ (49% S and 48% Mg) and 0.75 from that at 346 cm⁻¹ (55% Mg and 45% S). The lowest vibration that adds 0.1 or more is at 188 cm⁻¹ (50% Zn and 47% Se), and adds 0.17. The polar vibrations' mean frequency, weighted by what each adds and taken over inverse squares, is 241 cm⁻¹.", "The lowest optical vibration's kinetic energy is 39% S, 33% Mg, 15% Zn and 13% Se, and the highest one's 55% Mg and 45% S."]}, "run_times": {"this_property": ["r²SCAN DFPT Γ-point phonons, permittivity and Born charges with their ground state (4 atoms, 196 k-points, 196-point k-mesh for the density and further k-points of its own for the field's response): 27 s on 4 vCPUs (AMD EPYC)."]}}